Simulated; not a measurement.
{"formula": "SrP", "space_group": "P-62m", "property": "second-order optical susceptibility", "method": {"name": "r²SCAN perturbation theory to third order, for the electrons at low frequency with the ions held, on the structure from r²SCAN+rVV10", "program": "The DFT code, with our own scripts for the figures over directions", "known_error": "In our tests on CdTe, ZnGeP₂, GaAs and ZnO, whose gaps in r²SCAN are under 1.5 eV, the largest entries were 1.2, 1.2, 1.35 and 3.2 times those measured with infrared light (ZnO's by Zu et al., arXiv:2304.14532), and a smaller entry was far rougher."}, "notes": ["The response has local fields but no excitons, and keeps r²SCAN's own gap, which is about 0.8 eV on its k-mesh, though a mesh can miss the band edges.", "d is half of χ⁽²⁾, in Voigt's notation with x along a and z along c. Symmetry, and Kleinman's at low frequency, gives the entries that aren't listed, and all change sign in the inverted crystal.", "A powder's d is Kurtz and Perry's root mean square over orientations, which ignores phase matching. The largest d is a size, without its sign."], "caution": "The crystal's structure or ground state is in some doubt; see the notes after the results.", "structure": {"cell": {"a": 8.045, "c": 6.025}, "sites": [["Sr", "3f", 0.3049, 0, 0], ["Sr", "3g", 0.6399, 0, 0.5], ["P", "2e", 0, 0, 0.3133], ["P", "4h", "1/3", "2/3", 0.1919]], "relaxed_in": "r²SCAN+rVV10", "starting_structure": "a measured one from the Crystallography Open Database"}, "values": {"powder_d_pm_per_V": 2.38, "largest_d_with_pump_and_harmonic_polarised_alike_pm_per_V": 3.45, "light_polarised_for_that_d": "along a", "d_pm_per_V": {"d11": -3.45}, "refractive_indices_for_light_polarised": {"across c": 2.41, "along c": 2.896}, "miller_ratio_pm_per_V": 0.013}, "ground_state": {"method": "r²SCAN+rVV10", "program": "dft", "energy_above_hull_meV_per_atom": 0, "magnetic_order": "none"}, "notes_on_the_results": {"notes": ["Miller's ratio is the powder's d over the cube of the mean linear susceptibility. The run bounds its own numerical error at 0.01 pm/V in an entry of d.", "The remaining notes are on the crystal's structure and ground state.", "At its size, the gap in r²SCAN+rVV10 is typically 20 to 40% too narrow, by our tests, and can be under half the real one."]}, "run_times": {"this_property": ["r²SCAN DFPT Raman tensors and χ⁽²⁾ with their ground state (12 atoms, 36 k-points, 175-point k-mesh for the density and further k-points of its own for the field's response): 1.9 min on 16 vCPUs (AMD EPYC)."]}}